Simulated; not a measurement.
{"formula": "Pd6Au2In", "space_group": "C2/m", "property": "Mössbauer parameters", "of": {"nucleus": "197Au"}, "method": {"name": "r²SCAN", "program": "dft", "known_error": "Those of linear gold(I) were 11 to 38% too small, and those of square-planar gold(III) up to 1.9 mm/s off, most of all where the measured one is near zero."}, "notes": ["Spin–orbit coupling is left out, which can move the gradients at and beside Au and In. In our tests it moved some heavy elements' by next to nothing, and Bi's in Bi₂Se₃ by over half."], "structure": {"cell": {"a": 8.713, "b": 4.082, "c": 8.372, "beta": 105.41}, "sites": [["Pd", "4i", 0.0054, 0, 0.3356], ["Pd", "4i", 0.3365, 0, 0.4442], ["Pd", "4i", 0.3384, 0, 0.1108], ["Au", "4i", 0.3243, 0, 0.7694], ["In", "2a", 0, 0, 0]], "relaxed_in": "r²SCAN", "starting_structure": "a calculated one from the Alexandria database"}, "values": {"sites": {"Au": {"isomer_shift_mm_per_s": null, "quadrupole_splitting_mm_per_s": -0.53, "Vzz_1e21_V_per_m2": -4.96, "asymmetry": 0.03, "Vzz_axis": "at 42° to its shortest bond (to Pd)"}}}, "ground_state": {"method": "r²SCAN", "program": "dft", "energy_above_hull_meV_per_atom": 22, "magnetic_order": "none"}, "notes_on_the_results": {"notes": ["The parameters are for atoms at rest. Velocities are for the γ ray of 77.3 keV. The splitting has the sign of eQVzz, for the ground level's tabulated quadrupole moment Q of +547 mb (Stone, IAEA, INDC(NDS)-0833, 2021).", "At Au the isomer shift comes out as +1.23 mm/s.", "By Löwdin's projections in the DFT code, Au's d orbitals hold 9.70 electrons, and dxy + dx²−y² − (dxz + dyz)/2 − dz² is −0.01, with z along the axis of Vzz. These counts move charge from anions to cations, so they compare only between sites with like neighbours, and to about 0.03 electron. A positive imbalance makes Vzz more positive, but uneven p orbitals, which aren't counted, often outweigh it.", "The isomer shift is against a source in Pt, from the density at the nucleus by a straight line that is fitted to the measured shifts of 12 sites. It misses those by nearly a fifth of their range, so the shift isn't given as a value."]}, "run_times": {"this_property": ["r²SCAN single point with electric field gradients (9 atoms, 2,800 k-points): 68 s on 16 vCPUs (Intel Xeon).", "r²SCAN single point with electric field gradients on a coarser k-mesh as a check (9 atoms, 1,296 k-points): 1.9 min on 4 vCPUs (Intel Xeon).", "r²SCAN single point (9 atoms, 576 k-points): 17 s on 16 vCPUs (AMD EPYC).", "Together these used 30 vCPU-minutes."]}}